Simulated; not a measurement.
{"formula": "C10H28ClN5O11S", "space_group": "C2", "property": "effective masses", "method": {"name": "r²SCAN+rVV10 without spin–orbit coupling or phonons, as the bare bands' conductivity masses, averaged over each edge's carriers at 300 K", "program": "The DFT code and BoltzTraP2 26.3.1"}, "notes": ["A carrier's mass is the harmonic mean over directions.", "The distance to the next band is the least at one k-point, among the states within 0.1 eV of the edge.", "A density-of-states mass gives the effective density of states at 300 K, and can lie under the conductivity mass where a band isn't parabolic.", "Values are capped at 50 mₑ. A heavier mass is only rough, and the interpolation's noise can make it far too light.", "Coordinates of k are in the reciprocal axes of the conventional cell.", "The remaining notes are on the crystal's structure and ground state.", "In a crystal of molecules, the gap in r²SCAN+rVV10 was typically 35 to 45% narrower than by G₀W₀ in our tests."], "structure": {"cell": {"a": 13.245, "b": 9.379, "c": 8.951, "beta": 122.35}, "sites": [["C", "4c", 0.1471, 0, 0.8166], ["C", "4c", 0.1866, 0.2898, 0.4729], ["C", "4c", 0.1817, 0.2458, 0.7437], ["C", "4c", 0.2036, 0.144, 0.8913], ["C", "4c", 0.2146, 0.1836, 0.6179], ["H", "4c", 0.0003, 0.9052, 0.6582], ["H", "4c", 0.0871, 0.2742, 0.6698], ["H", "4c", 0.0978, 0.3361, 0.4159], ["H", "4c", 0.1163, 0.7045, 0.982], ["H", "4c", 0.1358, 0.5302, 0.0074], ["H", "4c", 0.1459, 0.6113, 0.85], ["H", "4c", 0.1314, 0.1359, 0.2735], ["H", "4c", 0.1639, 0.1894, 0.9604], ["H", "4c", 0.1599, 0.2905, 0.2217], ["H", "4c", 0.1623, 0.0866, 0.5571], ["H", "4c", 0.1905, 0.6552, 0.312], ["H", "4c", 0.2315, 0.3439, 0.8037], ["H", "4c", 0.2516, 0.3764, 0.5229], ["H", "4c", 0.2266, 0.6836, 0.636], ["O", "2a", 0, 0.7941, 0], ["O", "4c", 0.0304, 0.0064, 0.7099], ["O", "4c", 0.0475, 0.7626, 0.4144], ["O", "4c", 0.0967, 0.9939, 0.0868], ["O", "4c", 0.1, 0.582, 0.6325], ["O", "4c", 0.2059, 0.8914, 0.8478], ["N", "2a", 0, 0.9289, 0], ["N", "4c", 0.1667, 0.6217, 0.9794], ["N", "4c", 0.1895, 0.2204, 0.3261], ["S", "2b", 0, 0.6719, 0.5], ["Cl", "2a", 0, 0.3936, 0]], "relaxed_in": "r²SCAN+rVV10", "starting_structure": "a measured one from the Crystallography Open Database"}, "values": {"electron_mass_mₑ": "over 50", "electron_masses_by_direction_mₑ": {"at 11° from the normal to the ab plane": "over 50", "along b": "over 50", "at 11° from a": "over 50"}, "electron_density_of_states_mass_mₑ": 22, "effective_density_of_conduction_states_at_300_K_per_cm3": 2.6e+21, "conduction_bottom_at": "zone-boundary point k = (1, 0, −0.5)", "distance_to_the_next_conduction_band_eV": 1.1, "hole_mass_mₑ": "over 50", "hole_masses_by_direction_mₑ": {"at 16° from the normal to the bc plane": "over 50", "along b": "over 50", "at 16° from c": "over 50"}, "hole_density_of_states_mass_mₑ": 21, "effective_density_of_valence_states_at_300_K_per_cm3": 2.3e+21, "valence_top_at": "zone-boundary point k = (1, 0, −0.5)", "distance_to_the_next_valence_band_eV": 0.31}, "ground_state": {"method": "r²SCAN+rVV10", "program": "dft", "energy_above_hull_meV_per_atom": 177, "magnetic_order": "none"}, "notes_on_the_results": {"notes": ["Electrons, whose edge lies at the zone-boundary point k = (1, 0, −0.5): 55 mₑ at 11° from the normal to the ab plane, 190 along b and 300 at 11° from a, with a harmonic mean of 110. Their density-of-states mass, with all bands and valleys, is 22.0 mₑ. At the edge's own wavevector, the next band lies 1.15 eV higher. Among the states within 0.1 eV of the edge, that vertical distance falls to about 1.10 eV.", "Holes, whose edge lies at the zone-boundary point k = (1, 0, −0.5): 120 mₑ at 16° from the normal to the bc plane, 200 along b and 280 at 16° from c, with a harmonic mean of 180. Their density-of-states mass, with all bands and valleys, is 20.6 mₑ. At the edge's own wavevector, the next band lies 0.36 eV lower. Among the states within 0.1 eV of the edge, that vertical distance falls to about 0.31 eV.", "The remaining notes are on the crystal's structure and ground state.", "Its volume ends 6% smaller than in the measured structure from which it began. The calculation leaves out thermal and zero-point expansion."], "on_the_method": {"known_error": "We have no test on crystals of molecules or on bands as narrow as its electrons' and holes', whose masses depend strongly on the functional, and whose real carriers often hop as small polarons."}}, "run_times": {"this_property": ["r²SCAN+rVV10 single point with band energies, 5 runs (56 atoms, 24 k-points): from 11 s (bands at 1 k-point) to 67 s (bands at 320 k-points) on 16 vCPUs, summing to 3.0 min.", "BoltzTraP2, band interpolation and Boltzmann transport (56 atoms, 6 bands, 39 irreducible k-points): 3 s on 4 vCPUs (Intel Xeon).", "Together these used 48 vCPU-minutes."]}}